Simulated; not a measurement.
{"series": "PH2* → PH* + H*, on the clean faces of conductors", "what_changes": "the face", "about": "These values are gathered from the members' own records, and the series may have further members that aren't given here. A pair of members is compared in the methods that have both. The methods disagree on it if two put it in opposite orders, each by more than any stated margin, and it's otherwise too close to tell if one is within that margin. Signs are counted likewise. A percentage is null where the mean size is within the margin. Agreement between methods doesn't show that they're right.", "quantities": [{"quantity": "the reaction's energy, in eV", "methods_and_checks": ["Plane-wave PAW DFT. rev-vdW-DF2 made the structures and vibrations, from starts that learned potentials proposed, and r²SCAN+rVV10, optB88-vdW and RPBE are single points on those structures. optB88-vdW is close kin to rev-vdW-DF2, so their agreement shows little, and RPBE has no dispersion, so it binds large fragments too weakly. A star marks what is adsorbed. Each fragment is alone in its cell on a clean face, where a film that grows is crowded and rough. Energies are electronic, with no zero-point energy unless they say so. Against 9 binding energies of H, O and small molecules on Ru, Rh and Ir, derived from measurements, the mean absolute error was 0.33 eV (29% of the mean size) in rev-vdW-DF2, 0.49 (43%) in r²SCAN+rVV10, 0.33 (29%) in optB88-vdW and 0.29 (25%) in RPBE. In rev-vdW-DF2, all of them were too strong. RPBE's error is mostly that of NH₃ and two alkanes, which it binds too weakly or not at all. In rev-vdW-DF2, 7 differences between them of over 0.2 eV (0.61 on average) were 25% off, and 100% had the right sign. So rev-vdW-DF2 missed our pass mark (0.2 eV and 25%, with differences under 50% off and 85% right in sign). Trends between faces are barely tested. No measured case had a halogen, a precursor or a large ligand, or was on Mo or a compound."], "members": [{"member": "Co(0001)", "rev-vdW-DF2": -0.49, "r²SCAN+rVV10": -0.39, "optB88-vdW": -0.5, "RPBE": -0.45}, {"member": "CoAl(110)", "rev-vdW-DF2": -0.31, "r²SCAN+rVV10": -0.41, "optB88-vdW": -0.25, "RPBE": -0.21}, {"member": "CoSi(100)", "rev-vdW-DF2": -0.12, "r²SCAN+rVV10": -0.14, "optB88-vdW": -0.01, "RPBE": 0.02}, {"member": "CoSi₂(110)", "rev-vdW-DF2": -0.01, "r²SCAN+rVV10": -0.11, "optB88-vdW": 0.05, "RPBE": 0.08}, {"member": "CoSi₂(111)", "rev-vdW-DF2": -0.2, "r²SCAN+rVV10": -0.19, "optB88-vdW": -0.18, "RPBE": -0.2}, {"member": "CsCl-type RuSi(110)", "rev-vdW-DF2": 0.27, "r²SCAN+rVV10": 0.27, "optB88-vdW": 0.32, "RPBE": 0.41}, {"member": "Cu(111)", "rev-vdW-DF2": -0.08, "r²SCAN+rVV10": -0.24, "optB88-vdW": -0.01, "RPBE": 0.02}, {"member": "Ir(111)", "rev-vdW-DF2": -0.62, "r²SCAN+rVV10": -0.75, "optB88-vdW": -0.56, "RPBE": -0.54}, {"member": "IrAl(110)", "rev-vdW-DF2": -0.11, "r²SCAN+rVV10": -0.05, "optB88-vdW": -0.09, "RPBE": -0.04}, {"member": "IrSi(011)", "rev-vdW-DF2": -0.13, "r²SCAN+rVV10": -0.22, "optB88-vdW": -0.02, "RPBE": -0.06}, {"member": "MnP-type RhSi(011)", "rev-vdW-DF2": -0.16, "r²SCAN+rVV10": -0.15, "optB88-vdW": -0.21, "RPBE": -0.22}, {"member": "Mo(110)", "rev-vdW-DF2": -1.03, "r²SCAN+rVV10": -1.18, "optB88-vdW": -1.04, "RPBE": -1.04}, {"member": "Mo₃Si(110)", "rev-vdW-DF2": -0.36, "r²SCAN+rVV10": -0.39, "optB88-vdW": -0.28, "RPBE": -0.22}, {"member": "Mo₅Si₃(110)", "rev-vdW-DF2": 0.07, "r²SCAN+rVV10": 0.04, "optB88-vdW": 0.12, "RPBE": 0.17}, {"member": "NiAl(100)", "rev-vdW-DF2": -0.83, "r²SCAN+rVV10": -0.94, "optB88-vdW": -0.84, "RPBE": -0.79}, {"member": "NiAl(110)", "rev-vdW-DF2": -0.56, "r²SCAN+rVV10": -0.68, "optB88-vdW": -0.53, "RPBE": -0.42}, {"member": "NiSi(010)", "rev-vdW-DF2": -0.59, "r²SCAN+rVV10": -0.81, "optB88-vdW": -0.57, "RPBE": -0.55}, {"member": "NiSi(111)", "rev-vdW-DF2": -0.53, "r²SCAN+rVV10": -0.66, "optB88-vdW": -0.46, "RPBE": -0.45}, {"member": "NiSi₂(111)", "rev-vdW-DF2": -0.15, "r²SCAN+rVV10": -0.18, "optB88-vdW": -0.11, "RPBE": -0.08}, {"member": "Ni₂Al₃(10-11)", "rev-vdW-DF2": -0.41, "r²SCAN+rVV10": -0.48, "optB88-vdW": -0.41, "RPBE": -0.44}, {"member": "Pt(111)", "rev-vdW-DF2": -0.7, "r²SCAN+rVV10": -0.9, "optB88-vdW": -0.59, "RPBE": -0.57}, {"member": "PtSi(011)", "rev-vdW-DF2": -0.23, "r²SCAN+rVV10": -0.31, "optB88-vdW": -0.18, "RPBE": -0.1}, {"member": "Rh(100)", "rev-vdW-DF2": -1.47, "r²SCAN+rVV10": -1.65, "optB88-vdW": -1.34, "RPBE": -1.34}, {"member": "Rh(111)", "rev-vdW-DF2": -0.7, "r²SCAN+rVV10": -0.81, "optB88-vdW": -0.6, "RPBE": -0.58}, {"member": "Rh(211)", "rev-vdW-DF2": -1.4, "r²SCAN+rVV10": -1.63, "optB88-vdW": -1.21, "RPBE": -1.12}, {"member": "RhAl(110)", "rev-vdW-DF2": 0.02, "r²SCAN+rVV10": 0.07, "optB88-vdW": 0.06, "RPBE": 0.1}, {"member": "Ru(0001)", "rev-vdW-DF2": -0.68, "r²SCAN+rVV10": -0.76, "optB88-vdW": -0.69, "RPBE": -0.66}, {"member": "RuAl(100)", "rev-vdW-DF2": 0.01, "r²SCAN+rVV10": 0.05, "optB88-vdW": 0.04, "RPBE": 0.1}, {"member": "RuAl(110)", "rev-vdW-DF2": -0.34, "r²SCAN+rVV10": -0.39, "optB88-vdW": -0.29, "RPBE": -0.23}, {"member": "hexagonal MoSi₂(10-11)", "note": "PH2* moves an atom of the slab by 0.78 Å, so it doesn't simply lie on the face as that was cut.", "rev-vdW-DF2": -0.02, "r²SCAN+rVV10": 0.04, "optB88-vdW": 0.08, "RPBE": 0.04}, {"member": "tetragonal MoSi₂(110)", "rev-vdW-DF2": -0.28, "r²SCAN+rVV10": -0.36, "optB88-vdW": -0.24, "RPBE": -0.19}, {"member": "tetragonal MoSi₂(112)", "rev-vdW-DF2": -0.47, "r²SCAN+rVV10": -0.56, "optB88-vdW": -0.43, "RPBE": -0.3}, {"member": "β-Mo₂N(001)", "note": "PH* had the program's warning on its electronic state: density in vacuum.", "rev-vdW-DF2": -1.21, "r²SCAN+rVV10": -1.17, "optB88-vdW": -1.06, "RPBE": -1.0}, {"member": "δ-Ni₂Si(100)", "rev-vdW-DF2": 0.12, "r²SCAN+rVV10": 0.14, "optB88-vdW": 0.22, "RPBE": 0.2}, {"member": "η₂-CuAl(001)", "rev-vdW-DF2": -0.03, "r²SCAN+rVV10": 0.0, "optB88-vdW": -0.05, "RPBE": 0.0}, {"member": "θ-CuAl₂(001)", "rev-vdW-DF2": -0.42, "r²SCAN+rVV10": -0.48, "optB88-vdW": -0.48, "RPBE": -0.39}, {"member": "θ-CuAl₂(101)", "rev-vdW-DF2": -0.19, "r²SCAN+rVV10": -0.28, "optB88-vdW": -0.19, "RPBE": -0.15}], "agreement": {"margin": 0.05, "all methods but RPBE": {"on_each_member's_sign": {"agree": 27, "disagree": 0, "too_close_to_tell": 10}, "on_each_pair's_order": {"agree": 572, "disagree": 12, "too_close_to_tell": 82}}, "all methods": {"on_each_member's_sign": {"agree": 27, "disagree": 1, "too_close_to_tell": 9}, "on_each_pair's_order": {"agree": 561, "disagree": 17, "too_close_to_tell": 88}}, "r²SCAN+rVV10 against rev-vdW-DF2": {"on_each_member's_sign": {"agree": 30, "disagree": 0, "too_close_to_tell": 7}, "on_each_pair's_order": {"agree": 590, "disagree": 5, "too_close_to_tell": 71}, "mean_difference": -0.0627, "mean_absolute_difference_as_percent_of_the_mean_size": 20.6, "mean_absolute_difference_in_changes_between_members_as_percent_of_their_mean_size": 21.3}, "optB88-vdW against rev-vdW-DF2": {"on_each_member's_sign": {"agree": 29, "disagree": 0, "too_close_to_tell": 8}, "on_each_pair's_order": {"agree": 592, "disagree": 0, "too_close_to_tell": 74}, "mean_difference": 0.0489, "mean_absolute_difference_as_percent_of_the_mean_size": 14.0, "mean_absolute_difference_in_changes_between_members_as_percent_of_their_mean_size": 13.6}, "RPBE against rev-vdW-DF2": {"on_each_member's_sign": {"agree": 29, "disagree": 0, "too_close_to_tell": 8}, "on_each_pair's_order": {"agree": 588, "disagree": 2, "too_close_to_tell": 76}, "mean_difference": 0.0849, "mean_absolute_difference_as_percent_of_the_mean_size": 21.8, "mean_absolute_difference_in_changes_between_members_as_percent_of_their_mean_size": 15.8}}}, {"quantity": "the barrier, as the rise from the reactants to the highest of them, the top and the products, in eV", "methods_and_checks": ["Plane-wave PAW DFT. rev-vdW-DF2 made the structures and vibrations, from starts that learned potentials proposed, and r²SCAN+rVV10, optB88-vdW and RPBE are single points on those structures. optB88-vdW is close kin to rev-vdW-DF2, so their agreement shows little, and RPBE has no dispersion, so it binds large fragments too weakly. A star marks what is adsorbed. Each fragment is alone in its cell on a clean face, where a film that grows is crowded and rough. Energies are electronic, with no zero-point energy unless they say so. Against 15 barriers of small molecules on Ru, Rh, Ir and NiAl, derived from measurements (three are those of functionals that match molecular beams, one of them RPBE), the mean absolute error was 0.41 eV (46% of the mean size) in rev-vdW-DF2, 0.50 (55%) in r²SCAN+rVV10, 0.35 (39%) in optB88-vdW and 0.16 (18%) in RPBE. On average rev-vdW-DF2 put the 7 from the gas 0.56 eV (77%) too low, the 5 splittings on the surface 0.29 eV (31%) too low and the 3 recombinations 0.28 eV (22%) too high. In rev-vdW-DF2, 29 differences between them of over 0.2 eV (0.87 on average) were 58% off, and 86% had the right sign. So rev-vdW-DF2 missed our pass mark (0.2 eV and 25%, with differences under 50% off and 85% right in sign). RPBE met it. Trends between faces are barely tested. No measured case had a halogen, a precursor or a large ligand, or was on Mo or a silicide."], "members": [{"member": "Co(0001)", "note": "The saddle's mode hardly changes the reacting P–H distance, so it's mainly another motion, such as a turn, a slide or an approach to the slab.", "rev-vdW-DF2": 0.15, "r²SCAN+rVV10": 0.12, "optB88-vdW": 0.1, "RPBE": 0.08}, {"member": "CoAl(110)", "rev-vdW-DF2": 0.27, "r²SCAN+rVV10": 0.32, "optB88-vdW": 0.3, "RPBE": 0.31}, {"member": "CoSi(100)", "rev-vdW-DF2": 0.32, "r²SCAN+rVV10": 0.37, "optB88-vdW": 0.34, "RPBE": 0.32}, {"member": "CoSi₂(110)", "rev-vdW-DF2": 0.37, "r²SCAN+rVV10": 0.43, "optB88-vdW": 0.39, "RPBE": 0.42}, {"member": "CoSi₂(111)", "rev-vdW-DF2": 0.49, "r²SCAN+rVV10": 0.56, "optB88-vdW": 0.5, "RPBE": 0.51}, {"member": "CsCl-type RuSi(110)", "rev-vdW-DF2": 0.73, "r²SCAN+rVV10": 0.71, "optB88-vdW": 0.79, "RPBE": 0.81}, {"member": "Cu(111)", "rev-vdW-DF2": 0.54, "r²SCAN+rVV10": 0.52, "optB88-vdW": 0.62, "RPBE": 0.64}, {"member": "Ir(111)", "rev-vdW-DF2": 0.25, "r²SCAN+rVV10": 0.21, "optB88-vdW": 0.3, "RPBE": 0.3}, {"member": "IrAl(110)", "note": "The saddle's mode hardly changes the reacting P–H distance, so it's mainly another motion, such as a turn, a slide or an approach to the slab.", "rev-vdW-DF2": 0.71, "r²SCAN+rVV10": 0.8, "optB88-vdW": 0.71, "RPBE": 0.74}, {"member": "IrSi(011)", "rev-vdW-DF2": 0.59, "r²SCAN+rVV10": 0.65, "optB88-vdW": 0.65, "RPBE": 0.66}, {"member": "MnP-type RhSi(011)", "rev-vdW-DF2": 0.46, "r²SCAN+rVV10": 0.51, "optB88-vdW": 0.5, "RPBE": 0.45}, {"member": "Mo(110)", "rev-vdW-DF2": 0.01, "r²SCAN+rVV10": 0.01, "optB88-vdW": 0.02, "RPBE": 0.01}, {"member": "Mo₃Si(110)", "rev-vdW-DF2": 0.25, "r²SCAN+rVV10": 0.22, "optB88-vdW": 0.3, "RPBE": 0.34}, {"member": "Mo₅Si₃(110)", "rev-vdW-DF2": 0.99, "r²SCAN+rVV10": 1.09, "optB88-vdW": 1.02, "RPBE": 1.04}, {"member": "NiAl(100)", "rev-vdW-DF2": 0.66, "r²SCAN+rVV10": 0.76, "optB88-vdW": 0.68, "RPBE": 0.7}, {"member": "NiAl(110)", "rev-vdW-DF2": 0.26, "r²SCAN+rVV10": 0.29, "optB88-vdW": 0.3, "RPBE": 0.33}, {"member": "NiSi(010)", "rev-vdW-DF2": 0.17, "r²SCAN+rVV10": 0.08, "optB88-vdW": 0.25, "RPBE": 0.21}, {"member": "NiSi(111)", "note": "The top moves an atom of the slab by 0.78 Å, so it doesn't simply lie on the face as that was cut.", "rev-vdW-DF2": 0.27, "r²SCAN+rVV10": 0.23, "optB88-vdW": 0.35, "RPBE": 0.42}, {"member": "NiSi₂(111)", "rev-vdW-DF2": 0.76, "r²SCAN+rVV10": 0.88, "optB88-vdW": 0.86, "RPBE": 0.88}, {"member": "Ni₂Al₃(10-11)", "rev-vdW-DF2": 0.85, "r²SCAN+rVV10": 0.99, "optB88-vdW": 0.86, "RPBE": 0.89}, {"member": "Pt(111)", "rev-vdW-DF2": 0.2, "r²SCAN+rVV10": 0.14, "optB88-vdW": 0.26, "RPBE": 0.27}, {"member": "PtSi(011)", "rev-vdW-DF2": 0.82, "r²SCAN+rVV10": 0.92, "optB88-vdW": 0.89, "RPBE": 0.99}, {"member": "Rh(100)", "note": "The saddle's mode hardly changes the reacting P–H distance, so it's mainly another motion, such as a turn, a slide or an approach to the slab.", "rev-vdW-DF2": 0.03, "r²SCAN+rVV10": 0.01, "optB88-vdW": 0.05, "RPBE": 0.05}, {"member": "Rh(111)", "note": "The saddle's mode hardly changes the reacting P–H distance, so it's mainly another motion, such as a turn, a slide or an approach to the slab.", "rev-vdW-DF2": 0.08, "r²SCAN+rVV10": 0.05, "optB88-vdW": 0.12, "RPBE": 0.13}, {"member": "Rh(211)", "note": "On the lowest proposed path DFT found no saddle, and its start relaxed straight to the products.", "rev-vdW-DF2": 0.08, "r²SCAN+rVV10": 0.0, "optB88-vdW": 0.29, "RPBE": 0.4}, {"member": "RhAl(110)", "rev-vdW-DF2": 0.41, "r²SCAN+rVV10": 0.47, "optB88-vdW": 0.44, "RPBE": 0.46}, {"member": "Ru(0001)", "note": "The saddle's mode hardly changes the reacting P–H distance, so it's mainly another motion, such as a turn, a slide or an approach to the slab.", "rev-vdW-DF2": 0.23, "r²SCAN+rVV10": 0.23, "optB88-vdW": 0.15, "RPBE": 0.15}, {"member": "RuAl(100)", "note": "On a rigid slab the saddle has no imaginary mode, so its lowest one is left out of the rates.", "rev-vdW-DF2": 0.49, "r²SCAN+rVV10": 0.51, "optB88-vdW": 0.54, "RPBE": 0.61}, {"member": "RuAl(110)", "note": "The saddle's mode hardly changes the reacting P–H distance, so it's mainly another motion, such as a turn, a slide or an approach to the slab.", "rev-vdW-DF2": 0.43, "r²SCAN+rVV10": 0.44, "optB88-vdW": 0.45, "RPBE": 0.46}, {"member": "hexagonal MoSi₂(10-11)", "note": "The saddle's mode hardly changes the reacting P–H distance, so it's mainly another motion, such as a turn, a slide or an approach to the slab. PH2* moves an atom of the slab by 0.78 Å, so it doesn't simply lie on the face as that was cut.", "rev-vdW-DF2": 0.77, "r²SCAN+rVV10": 0.84, "optB88-vdW": 0.78, "RPBE": 0.73}, {"member": "tetragonal MoSi₂(110)", "note": "The saddle's mode hardly changes the reacting P–H distance, so it's mainly another motion, such as a turn, a slide or an approach to the slab.", "rev-vdW-DF2": 0.61, "r²SCAN+rVV10": 0.65, "optB88-vdW": 0.6, "RPBE": 0.59}, {"member": "tetragonal MoSi₂(112)", "rev-vdW-DF2": 0.56, "r²SCAN+rVV10": 0.57, "optB88-vdW": 0.66, "RPBE": 0.78}, {"member": "β-Mo₂N(001)", "note": "The saddle's mode hardly changes the reacting P–H distance, so it's mainly another motion, such as a turn, a slide or an approach to the slab. PH* had the program's warning on its electronic state: density in vacuum.", "rev-vdW-DF2": 0.03, "r²SCAN+rVV10": 0.03, "optB88-vdW": 0.06, "RPBE": 0.1}, {"member": "δ-Ni₂Si(100)", "rev-vdW-DF2": 0.39, "r²SCAN+rVV10": 0.37, "optB88-vdW": 0.49, "RPBE": 0.53}, {"member": "η₂-CuAl(001)", "rev-vdW-DF2": 0.93, "r²SCAN+rVV10": 1.07, "optB88-vdW": 0.93, "RPBE": 1.02}, {"member": "θ-CuAl₂(001)", "rev-vdW-DF2": 0.44, "r²SCAN+rVV10": 0.44, "optB88-vdW": 0.45, "RPBE": 0.54}, {"member": "θ-CuAl₂(101)", "rev-vdW-DF2": 0.72, "r²SCAN+rVV10": 0.67, "optB88-vdW": 0.77, "RPBE": 0.74}], "agreement": {"margin": 0.05, "all methods but RPBE": {"on_each_member's_sign": {"agree": 32, "disagree": 0, "too_close_to_tell": 5}, "on_each_pair's_order": {"agree": 544, "disagree": 9, "too_close_to_tell": 113}}, "all methods": {"on_each_member's_sign": {"agree": 32, "disagree": 0, "too_close_to_tell": 5}, "on_each_pair's_order": {"agree": 526, "disagree": 27, "too_close_to_tell": 113}}, "r²SCAN+rVV10 against rev-vdW-DF2": {"on_each_member's_sign": {"agree": 32, "disagree": 0, "too_close_to_tell": 5}, "on_each_pair's_order": {"agree": 579, "disagree": 1, "too_close_to_tell": 86}, "mean_difference": 0.0227, "mean_absolute_difference_as_percent_of_the_mean_size": 11.6, "mean_absolute_difference_in_changes_between_members_as_percent_of_their_mean_size": 22.2}, "optB88-vdW against rev-vdW-DF2": {"on_each_member's_sign": {"agree": 34, "disagree": 0, "too_close_to_tell": 3}, "on_each_pair's_order": {"agree": 562, "disagree": 3, "too_close_to_tell": 101}, "mean_difference": 0.0392, "mean_absolute_difference_as_percent_of_the_mean_size": 10.6, "mean_absolute_difference_in_changes_between_members_as_percent_of_their_mean_size": 15.7}, "RPBE against rev-vdW-DF2": {"on_each_member's_sign": {"agree": 34, "disagree": 0, "too_close_to_tell": 3}, "on_each_pair's_order": {"agree": 548, "disagree": 12, "too_close_to_tell": 106}, "mean_difference": 0.0619, "mean_absolute_difference_as_percent_of_the_mean_size": 16.7, "mean_absolute_difference_in_changes_between_members_as_percent_of_their_mean_size": 25.5}}}]}